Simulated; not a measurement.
{"formula": "LiZnN", "space_group": "F-43m", "property": "piezoelectric response", "method": {"name": "r²SCAN, from the Berry phases and stresses of strained cells, the Born charges and the vibrations at Γ, at 0 K", "program": "dft", "known_error": "In our tests of r²SCAN on three crystals like wurtzite, d₃₃ was 2 to 20% from the measured one, and a soft crystal's coefficients, or those whose electrons' and atoms' parts largely cancel, can be much further off."}, "notes": ["The coefficients are the independent ones of one domain, in Voigt's notation, with x along a and y in the plane of a and b. e is for a held strain, and d for a free crystal. Both change sign in the inverted crystal."], "caution": "The crystal's structure or ground state is in some doubt; see the notes after the results.", "values": {"largest_longitudinal_e_C_per_m2": 0.36, "largest_longitudinal_d_pC_per_N": 2.3, "largest_shear_d_pC_per_N": 4.0, "size_of_hydrostatic_d_pC_per_N": 0.0, "largest_longitudinal_g_mV_m_per_N": 17.7, "largest_thickness_coupling_k2_percent": 0.4, "largest_shear_thickness_coupling_k2_percent": 1.0, "largest_clamped_film_e31f_C_per_m2": 0.37, "largest_harvesting_figure_GPa": 1.1, "e_C_per_m2": {"e14": 0.31}, "d_pC_per_N": {"d14": 4.0}, "elastic_constants_GPa": {"C11": 299, "C12": 44.1, "C44": 78.4}}, "structure": {"cell": {"a": 4.863}, "sites": [["Li", "4a", 0, 0, 0], ["Zn", "4b", 0.5, 0.5, 0.5], ["N", "4c", 0.25, 0.25, 0.25]], "relaxed_in": "r²SCAN", "starting_structure": "a measured one from the Crystallography Open Database"}, "ground_state": {"method": "r²SCAN", "program": "dft", "energy_above_hull_meV_per_atom": 0, "magnetic_order": "none"}, "notes_on_the_results": {"notes": ["The longitudinal e is largest in size along [111], at +0.36 C/m². Of that, +0.73 comes from the electrons with the atoms held, and −0.37 from the atoms' shifts, to which the vibration at 344 cm⁻¹ (69% N and 23% Zn, by kinetic energy) gives −0.27.", "A plate's most nearly longitudinal thickness vibration has a coupling k² of up to 0.4%, with the plate's normal along [111]. Along it, the static permittivity with the cell held is 14.6, and the stiffness against stretching is 233 GPa. A shear thickness vibration's k² is up to 1.0%, with the normal along [110]. Its motion is along (x, y, z) = (0.00, 0.00, 1.00), with an e of 0.31 C/m² in size and a stiffness at zero field of 78.4 GPa. The static permittivity along that normal is 14.6.", "In a film that its substrate holds in the plane, the transverse coefficient e₃₁,f, which is the charge on its faces for a stretch in the plane, is up to 0.37 C/m² in size, with the film's normal along (x, y, z) = (0.38, 0.38, 0.85). With that normal, e₃₁,f is −0.37 C/m² for a stretch along (x, y, z) = (0.71, −0.71, 0.00), against −0.05 for one across that. Of the −0.37, −0.75 comes from the electrons with the atoms held, and +0.38 from the atoms' shifts, to which the vibration at 344 cm⁻¹ (69% N and 23% Zn, by kinetic energy) gives +0.28. The harvesting figure e₃₁,f²/ε is up to 1.1 GPa, with the normal along (x, y, z) = (0.38, 0.38, 0.85), where the film's relative permittivity is 14.6.", "In size, the largest longitudinal d is 2.3 pC/N, along [111]. The largest voltage coefficient g of a plate with electrodes on its faces, which is d over the free crystal's permittivity, both along its normal, is 17.7 mV m/N, along [111]. The largest shear coefficient of any cut is 4.0 pC/N in size, with the field along [001], and the shear in the plane normal to the field. The crystal isn't polar, so an equal pressure on all sides gives no polarisation.", "The remaining notes are on the crystal's structure and ground state.", "Learned potentials relaxed some other structures of this formula and put them higher, and DFT didn't calculate them, so one may still be lower.", "At its size, the gap in r²SCAN is typically 20 to 40% too narrow, by our tests, and can be under half the real one."]}, "run_times": {"this_property": ["r²SCAN DFPT Γ-point phonons, permittivity and Born charges with their ground state (3 atoms, 9×9×9 k-mesh, 12×12×12 k-mesh for the density and further k-points of its own for the field's response): 19 s on 4 vCPUs (AMD EPYC).", "r²SCAN single point with Berry-phase polarisation, 3 runs (3 atoms, 10×10×10 k-mesh): 5 to 8 s each on 4 vCPUs (AMD EPYC), summing to 20 s.", "Together these used 2.6 vCPU-minutes."]}}